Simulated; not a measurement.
{"material": "amorphous Si₅₅Al₄₅ oxide", "family": "silicate, aluminate and oxynitride glasses", "design": {"Al": 45, "Mg": 0, "Sr": 0, "La": 0, "Y": 0, "Sc": 0, "Ta": 0, "Ti": 0, "nitrogen": 0}, "nominal_atomic_percent": {"Si": 19.82, "Al": 16.22, "O": 63.96}, "method": "A learned potential (a NEP fitted to r²SCAN) cooled 16 melts of about 399 atoms from 3750 K at 7 K/ps in LAMMPS. Anions were kept from pairing in the melts, and any percentage of N in the name is of the anions. The densities and neighbours are the potential's, at 300 K, over the 16 that stayed amorphous. The mean coordination counts the anions around a cation, which lie within 2.4 Å of Al and 2.1 Å of Si. The neighbours are counted in the same way. The rest are means over small cells, which the potential quenched faster. r²SCAN in the DFT code relaxed the atoms without spin, in a cell whose volume the potential had set, and HSE06 was run on the result. A gap lies between a cell's highest filled and lowest empty levels at Γ, so tail and defect states count. The formation energy is from the elements' crystals and O₂ and N₂ molecules, with no correction. The quench is many orders of magnitude faster than any real melt's, and the glass has no hydrogen or pores, so a deposited film may be denser or lighter. This composition may crystallise or unmix when it is really melted.", "check_against_measurements": {"summary": "This method's density was compared with 56 measurements on bulk silicate, aluminate and oxynitride glasses, of which 23 were new after the potential's last refit. It was 4% low on average and 11% low at worst, in the only glass with Ta, and a change between two glasses was off by 3.7% (root mean square). Only one glass had Ti, and every one with nitrogen also had Mg, Sr, Sc, Y or La. The number density is the same quantity over the known mean mass, so it has the same errors. No deposited film was compared, and nor was any gap, formation energy or coordination number.", "properties": {"density": {"bar": "met", "least_change_taken_as_resolved": "8%"}, "number density": {"bar": "met", "least_change_taken_as_resolved": "8%"}}}, "density_g_per_cm3": {"mean": 2.427, "standard_error": 0.011}, "atoms_per_nm3": {"mean": 72.44, "standard_error": 0.323}, "mean_coordination": {"mean": 4.113, "standard_error": 0.006}, "formation_energy_ev_per_atom": {"mean": -2.976, "standard_error": 0.005}, "r2scan_gap_ev": {"mean": 4.684, "standard_error": 0.096}, "hse06_gap_ev": {"mean": 5.799, "standard_error": 0.097}, "each_glass_density_g_per_cm3": [2.397, 2.452, 2.374, 2.402, 2.395, 2.448, 2.422, 2.453, 2.382, 2.503, 2.488, 2.365, 2.438, 2.38, 2.455, 2.478], "neighbours": {"Al": {"O": {"number": 4.245, "distance_angstrom": 1.807}}, "Si": {"O": {"number": 4.006, "distance_angstrom": 1.629}}}, "small_cells": {"asked": 6, "relaxed": 6, "with_hse06": 6, "whose_relaxation_ended_early": 0, "with_crystalline_order": 0}, "run_times": ["a learned potential's quench at 7 K/ps in LAMMPS, 4 melts to a run, 4 runs (397 to 402 atoms): 3,288 to 3,925 s each on 4 vCPUs (AMD EPYC).", "a learned potential's quench of 6 small cells in LAMMPS (78 atoms): 191 s on 4 vCPUs (Intel Xeon).", "r²SCAN relaxation, 6 runs (78 to 83 atoms): 31 to 54 s each on 16 vCPUs (AMD EPYC, Intel Xeon).", "r²SCAN single point, 6 runs (78 to 83 atoms): 5 to 22 s each on 16 vCPUs (AMD EPYC, Intel Xeon).", "HSE06 single point, 6 runs (78 to 83 atoms): 13 to 36 s each on 16 vCPUs (AMD EPYC, Intel Xeon)."]}